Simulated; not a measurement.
{"series": "A free film of α (corundum, R-3c) Al2O3 with (10-10) faces, 12 layers of cations thick, bare", "what_changes": "the strain", "about": "These values are gathered from the members' own records, and the series may have further members that aren't given here. A pair of members is compared in the methods that have both. The methods disagree on it if two put it in opposite orders, each by more than any stated margin, and it's otherwise too close to tell if one is within that margin. Signs are counted likewise. A percentage is null where the mean size is within the margin. Agreement between methods doesn't show that they're right.", "quantities": [{"quantity": "the mean surface energy of its two faces, in J/m²", "methods_and_checks": ["Single points, in VASP unless another code is named, on r²SCAN+rVV10 structures that the learned potential PET-MAD searched, at 0 K with static nuclei. One-shot HSE06 is HSE06's energy and levels on r²SCAN+rVV10's orbitals, without self-consistency. r²SCAN+rVV10's bare surface energies, as means over Wulff shapes, against 17 measured on oxides, nearly all by calorimetry on powders: 28% off on average (our mark is 25%), and 7 are too large in size; the changes between them are 79% off (mark 50%), and 37 of 49 go the right way. This missed our marks. The measurements disagree too: monoclinic ZrO2 has 3.45 J/m² by its heat of solution (Radha et al., 2009), and 1.93 by that of adsorbing water (Drazin and Castro, 2015). r²SCAN+rVV10's shifts of the outer atoms, against 18 from diffraction on TiO2, Al2O3, MgO and ZnO: 64% off on average (our mark is 40%), and 12 are too large in size; 16 of 18 have the right sign. This missed our marks. A search with twice the effort, from another seed, found a lower form, by over 0.02 J/m², in 0 of 40 bare films that keep their phase. The largest gain was 0.00 J/m², or 0% of their mean surface energy. The records give the forms so found, but a film with no such start may have missed as much."], "members": [{"member": "at -2% biaxial strain", "r²SCAN+rVV10": 2.574, "r²SCAN": 2.297, "PBEsol": 2.193, "LDA": 2.548}, {"member": "at its crystal's own lattice", "r²SCAN+rVV10": 2.659, "r²SCAN": 2.4, "PBEsol": 2.295, "LDA": 2.597}, {"member": "at +2% biaxial strain", "note": "It was cut through a plane of cations, which left at least one face grooved or stepped, with its outer plane only partly filled. Its layers here are equal groups of cations in order of their heights as cut, and one may span two planes. Its faces have since rearranged, and a cation has moved by 2.6 Å.", "r²SCAN+rVV10": 2.517, "r²SCAN": 2.25, "PBEsol": 2.187, "LDA": 2.4}, {"member": "with its lattice free", "r²SCAN+rVV10": 2.62, "r²SCAN": 2.374, "PBEsol": 2.29, "LDA": 2.536}], "agreement": {"margin": 0.02, "all methods": {"on_each_member's_sign": {"agree": 4, "disagree": 0}, "on_each_pair's_order": {"agree": 3, "disagree": 0, "too_close_to_tell": 3}}, "r²SCAN against r²SCAN+rVV10": {"on_each_member's_sign": {"agree": 4, "disagree": 0}, "on_each_pair's_order": {"agree": 6, "disagree": 0}, "mean_difference": -0.262, "mean_absolute_difference_as_percent_of_the_mean_size": 10.1, "mean_absolute_difference_in_changes_between_members_as_percent_of_their_mean_size": 21.4}, "PBEsol against r²SCAN+rVV10": {"on_each_member's_sign": {"agree": 4, "disagree": 0}, "on_each_pair's_order": {"agree": 4, "disagree": 0, "too_close_to_tell": 2}, "mean_difference": -0.351, "mean_absolute_difference_as_percent_of_the_mean_size": 13.5, "mean_absolute_difference_in_changes_between_members_as_percent_of_their_mean_size": 39.6}, "LDA against r²SCAN+rVV10": {"on_each_member's_sign": {"agree": 4, "disagree": 0}, "on_each_pair's_order": {"agree": 5, "disagree": 0, "too_close_to_tell": 1}, "mean_difference": -0.0722, "mean_absolute_difference_as_percent_of_the_mean_size": 2.8, "mean_absolute_difference_in_changes_between_members_as_percent_of_their_mean_size": 62.5}}}, {"quantity": "the film's energy over the compound's usual crystal, in meV per cation", "methods_and_checks": ["Single points, in VASP unless another code is named, on r²SCAN+rVV10 structures that the learned potential PET-MAD searched, at 0 K with static nuclei. One-shot HSE06 is HSE06's energy and levels on r²SCAN+rVV10's orbitals, without self-consistency. r²SCAN+rVV10's bare surface energies, as means over Wulff shapes, against 17 measured on oxides, nearly all by calorimetry on powders: 28% off on average (our mark is 25%), and 7 are too large in size; the changes between them are 79% off (mark 50%), and 37 of 49 go the right way. This missed our marks. The measurements disagree too: monoclinic ZrO2 has 3.45 J/m² by its heat of solution (Radha et al., 2009), and 1.93 by that of adsorbing water (Drazin and Castro, 2015). r²SCAN+rVV10's shifts of the outer atoms, against 18 from diffraction on TiO2, Al2O3, MgO and ZnO: 64% off on average (our mark is 40%), and 12 are too large in size; 16 of 18 have the right sign. This missed our marks. A search with twice the effort, from another seed, found a lower form, by over 0.02 J/m², in 0 of 40 bare films that keep their phase. The largest gain was 0.00 J/m², or 0% of their mean surface energy. The records give the forms so found, but a film with no such start may have missed as much."], "members": [{"member": "at -2% biaxial strain", "r²SCAN+rVV10": 425.5, "r²SCAN": 387.3, "PBEsol": 378.6, "LDA": 411.9}, {"member": "at its crystal's own lattice", "r²SCAN+rVV10": 425.8, "r²SCAN": 384.3, "PBEsol": 367.5, "LDA": 415.9}, {"member": "at +2% biaxial strain", "note": "It was cut through a plane of cations, which left at least one face grooved or stepped, with its outer plane only partly filled. Its layers here are equal groups of cations in order of their heights as cut, and one may span two planes. Its faces have since rearranged, and a cation has moved by 2.6 Å.", "r²SCAN+rVV10": 447.5, "r²SCAN": 398.6, "PBEsol": 377.6, "LDA": 434.9}, {"member": "with its lattice free", "r²SCAN+rVV10": 419.5, "r²SCAN": 380.0, "PBEsol": 366.7, "LDA": 406.1}], "agreement": {"margin": 3.0, "all methods": {"on_each_member's_sign": {"agree": 4, "disagree": 0}, "on_each_pair's_order": {"agree": 3, "disagree": 1, "too_close_to_tell": 2}}, "r²SCAN against r²SCAN+rVV10": {"on_each_member's_sign": {"agree": 4, "disagree": 0}, "on_each_pair's_order": {"agree": 5, "disagree": 0, "too_close_to_tell": 1}, "mean_difference": -42.0, "mean_absolute_difference_as_percent_of_the_mean_size": 9.8, "mean_absolute_difference_in_changes_between_members_as_percent_of_their_mean_size": 40.5}, "PBEsol against r²SCAN+rVV10": {"on_each_member's_sign": {"agree": 4, "disagree": 0}, "on_each_pair's_order": {"agree": 3, "disagree": 0, "too_close_to_tell": 3}, "mean_difference": -57.0, "mean_absolute_difference_as_percent_of_the_mean_size": 13.3, "mean_absolute_difference_in_changes_between_members_as_percent_of_their_mean_size": 88.4}, "LDA against r²SCAN+rVV10": {"on_each_member's_sign": {"agree": 4, "disagree": 0}, "on_each_pair's_order": {"agree": 5, "disagree": 0, "too_close_to_tell": 1}, "mean_difference": -12.4, "mean_absolute_difference_as_percent_of_the_mean_size": 2.9, "mean_absolute_difference_in_changes_between_members_as_percent_of_their_mean_size": 14.1}}}, {"quantity": "the mean surface stress, in N/m", "methods_and_checks": ["Single points, in VASP unless another code is named, on r²SCAN+rVV10 structures that the learned potential PET-MAD searched, at 0 K with static nuclei. One-shot HSE06 is HSE06's energy and levels on r²SCAN+rVV10's orbitals, without self-consistency. It hasn't been checked against measurements. A search with twice the effort, from another seed, found a lower form, by over 0.02 J/m², in 0 of 40 bare films that keep their phase. The largest gain was 0.00 J/m², or 0% of their mean surface energy. The records give the forms so found, but a film with no such start may have missed as much."], "members": [{"member": "at -2% biaxial strain", "r²SCAN+rVV10": 5.97}, {"member": "at its crystal's own lattice", "r²SCAN+rVV10": 3.85}, {"member": "at +2% biaxial strain", "note": "It was cut through a plane of cations, which left at least one face grooved or stepped, with its outer plane only partly filled. Its layers here are equal groups of cations in order of their heights as cut, and one may span two planes. Its faces have since rearranged, and a cation has moved by 2.6 Å.", "r²SCAN+rVV10": -4.21}]}]}